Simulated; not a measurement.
{"formula": "La2ScGa", "space_group": "P2_1/m", "property": "relaxed structure and formation energy", "method": {"name": "r²SCAN", "program": "dft", "known_error": "On alloys and other crystals with few anions or none in our tests, it missed measured formation enthalpies by 0.05 eV per atom and volumes by 1.5% on average. Its competing phases and elements may have used any of our builds. Put on one zero, their energies agreed within 0.13 meV per atom in nine of ten, but about one magnetic run in fifty ended in another state."}, "notes": ["The hull is built from a list of measured and predicted phases of these elements, in the same method. Most of those were relaxed by a learned potential and then loosely by DFT, which in a few left the potential's cell as it was.", "In our tests the cohesive energies of 22 transition metals missed by 0.4 eV per atom on average, and a compound carries its elements' errors in proportion.", "The states at the Fermi level are averaged over about 0.1 eV.", "A label such as La1 counts that element's sites, in the structure's order.", "The formation energy is relative to double hcp La, hcp Sc (ferromagnetic in r²SCAN, unlike the real metal; the moments lower that metal by about 40 meV per Sc atom) and α-Ga.", "Our list of phases has no other structure of this formula, so none was compared."], "values": {"formation_energy_eV_per_atom": -0.348, "energy_above_hull_meV_per_atom": 59, "cohesive_energy_eV_per_atom": 4.03, "band_gap_eV": 0.0, "states_at_fermi_level_per_eV_per_atom": 0.72, "unenhanced_sommerfeld_coefficient_mJ_per_K2_per_mol_of_atoms": 1.69, "density_g_per_cm3": 5.88, "volume_Å3_per_atom": 27.72, "magnetic_order": "none", "dimensions_of_bonding": 3, "is_polar": false, "nearest_neighbours_Å": {"Sc–Ga": 2.91, "La–Ga": 3.13}, "neighbours": {"La1": "4 Ga (1 at 3.13, 2 at 3.60 and 1 at 3.66 Å), 5 La (2 at 3.23, 1 at 3.69 and 2 at 3.72 Å) and 4 Sc (1 at 3.45, 2 at 3.58 and 1 at 3.65 Å)", "La2": "4 Ga (2 at 3.15, 1 at 3.39 and 1 at 3.57 Å), 3 La (2 at 3.23 and 1 at 3.69 Å) and 4 Sc (1 at 3.26, 2 at 3.39 and 1 at 3.60 Å)", "Sc": "3 Ga (1 at 2.91 and 2 at 3.05 Å) and 8 La at 3.26 to 3.65 Å", "Ga": "3 Sc (1 at 2.91 and 2 at 3.05 Å) and 8 La at 3.13 to 3.66 Å"}, "lowest_mixture_of_other_formulas": [{"formula": "LaScGa", "space_group": "Pnma", "share_of_atoms": 0.75, "formation_energy_eV_per_atom": -0.542, "structure_is_by_analogy": true}, {"formula": "La", "share_of_atoms": 0.25}], "energy_above_that_mixture_meV_per_atom": 59}, "structure": {"cell": {"a": 6.621, "b": 5.116, "c": 6.945, "beta": 109.47}, "sites": [["La", "2e", 0.1203, 0.25, 0.3767], ["La", "2e", 0.6631, 0.25, 0.7606], ["Sc", "2e", 0.2383, 0.25, 0.8992], ["Ga", "2e", 0.6211, 0.25, 0.2605]], "relaxed_in": "r²SCAN", "before_relaxation": {"source": "a calculated one from the Alexandria database", "space_group": "P2_1/m", "cell": {"a": 6.627, "b": 5.174, "c": 6.868, "beta": 109.02}, "sites": [["La", "2e", 0.1158, 0.25, 0.375], ["La", "2e", 0.6526, 0.25, 0.7631], ["Sc", "2e", 0.2255, 0.25, 0.9003], ["Ga", "2e", 0.621, 0.25, 0.2605]]}}, "notes_on_the_results": {"notes": ["DFT reaches this structure both by itself and after a learned potential has taken the relaxation's first steps. No distortion of lower symmetry was looked for, except any that an order of spins or orbitals brings, so the crystal may be unstable against one.", "No lower state came from starting with parallel or opposed spins."]}, "run_times": {"relaxation_and_ground_state": ["The learned potential PET-MAD, first guess at the structure, which DFT may not use (8 atoms): 9 s on 4 vCPUs (AMD EPYC).", "r²SCAN single point, 10 runs (8 atoms): from 13 s (150 k-points, light settings) to 50 s (150 k-points, spin-polarised, light settings) on 4 vCPUs (AMD EPYC), summing to 3.4 min.", "r²SCAN single point, 5 runs: from 11 s (8 atoms, 400 k-points) to 18 s (16 atoms, 80 k-points, spin-polarised, light settings) on 16 vCPUs (AMD EPYC), summing to 68 s.", "r²SCAN relaxation (8 atoms, 180 k-points, 6 steps): 17 s on 16 vCPUs (AMD EPYC).", "r²SCAN relaxation (8 atoms, 72 k-points, 5 steps): 20 s on 4 vCPUs (AMD EPYC).", "r²SCAN single point with band energies (8 atoms, 200 k-points, bands at 276 k-points): 12 s on 16 vCPUs (AMD EPYC).", "Together these used 42 vCPU-minutes."]}}